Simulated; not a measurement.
{"formula": "PbPaNS2", "space_group": "P4/nmm", "property": "effective masses", "method": {"name": "r²SCAN+rVV10 without spin–orbit coupling or phonons, as the bare bands' conductivity masses, averaged over each edge's carriers at 300 K", "program": "The DFT code and BoltzTraP2 26.3.1", "known_error": "We have no test on f bands, whose masses depend strongly on the functional."}, "notes": ["A carrier's mass is the harmonic mean over directions.", "The distance to the next band is the least at one k-point, among the states within 0.1 eV of the edge.", "Values are capped at 50 mₑ. A heavier mass is only rough, and the interpolation's noise can make it far too light.", "In reality an actinide's 5f bands are much changed by spin–orbit coupling and by correlation, which are left out, so the figures for any edge that is made of them are only a rough guide.", "Coordinates of k are in the reciprocal axes of the conventional cell.", "The remaining notes are on the crystal's structure and ground state.", "Few compounds of Pa have been made, so a missing competing phase is likelier than usual."], "caution": "The crystal's structure or ground state is in some doubt; see the notes after the results.", "values": {"electron_mass_mₑ": 1.6, "electron_masses_by_direction_mₑ": {"in the ab plane": 1.1, "along c": "over 50"}, "electron_density_of_states_mass_mₑ": 2.2, "effective_density_of_conduction_states_at_300_K_per_cm3": 8.3e+19, "conduction_bottom_at": "Γ", "distance_to_the_next_conduction_band_eV": 0.25, "hole_mass_mₑ": 1.2, "hole_masses_by_direction_mₑ": {"in the ab plane": 0.88, "along c": 3.7}, "hole_density_of_states_mass_mₑ": 3.2, "effective_density_of_valence_states_at_300_K_per_cm3": 1.4e+20, "valence_top_at": "near k = (0.12, 0, 0.06)", "distance_to_the_next_valence_band_eV": 0.0}, "structure": {"origin_choice": 2, "cell": {"a": 3.901, "c": 13.028}, "sites": [["Pb", "2c", 0.25, 0.25, 0.3854], ["Pa", "2c", 0.25, 0.25, 0.9067], ["N", "2a", 0.75, 0.25, 0], ["S", "2c", 0.25, 0.25, 0.1807], ["S", "2c", 0.25, 0.25, 0.6771]], "relaxed_in": "r²SCAN+rVV10", "starting_structure": "a calculated one from the Alexandria database"}, "ground_state": {"method": "r²SCAN+rVV10", "program": "dft", "energy_above_hull_meV_per_atom": 70, "magnetic_order": "none"}, "notes_on_the_results": {"notes": ["Electrons, whose edge lies at Γ: 1.07 mₑ in the ab plane and 13000 along c, with a harmonic mean of 1.60. Their density-of-states mass, with all bands and valleys, is 2.22 mₑ. At the edge's own wavevector, the next band lies 0.25 eV higher. Among the states within 0.1 eV of the edge, that vertical distance is no smaller.", "The remaining notes are on the crystal's structure and ground state.", "Spin–orbit coupling narrows the gap in r²SCAN+rVV10 little, if at all. In our tests on such compounds of Pb, Bi or Po, that gap was typically 20 to 30% narrower than HSE06's, which may itself be too wide."]}, "run_times": {"this_property": ["r²SCAN+rVV10 single point with band energies, 2 runs (10 atoms, 128 k-points): 12 s (bands at 2 k-points) and 13 s (bands at 40 k-points) on 4 vCPUs (Intel Xeon).", "r²SCAN+rVV10 single point with band energies, 5 runs (10 atoms, 128 k-points): from 6 s (bands at 67 k-points) to 14 s (bands at 320 k-points) on 16 vCPUs (Intel Xeon), summing to 50 s.", "BoltzTraP2, band interpolation and Boltzmann transport (10 atoms, 7 bands, 417 irreducible k-points): 13 s on 4 vCPUs (AMD EPYC).", "Together these used 16 vCPU-minutes."]}}